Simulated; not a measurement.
{"formula": "ZnS", "space_group": "P6_3mc", "property": "doping limits", "method": {"name": "r²SCAN supercells of the charged native defects, at one k-point, corrected for their size, and set against HSE06's band edges", "program": "VASP 6.6.1, with our DFT code for the band edges and the permittivity, and pydefect 0.10.1 for the correction", "known_error": "Where two crystals' limits differed by 0.75 eV or more, the one with the lower value had reached the higher measured carrier density in 26 of 26 p-type pairs, mostly against three oxides, and 36 of 47 n-type ones, and in wide gaps the limits can be too hopeful by 0.7 eV or more."}, "notes": ["A limit is the Fermi level at which the first of these native defects costs nothing, and says nothing of whether a dopant dissolves or is shallow.", "The remaining notes are on the crystal's structure and ground state.", "The gap in r²SCAN is typically 20 to 30% too narrow, by our tests."], "caution": "Some of these results are doubtful; see the notes after them.", "values": {"host_band_gap_eV": 3.38, "p_type_limit_above_valence_band_eV": -0.34, "n_type_limit_below_conduction_band_eV": 0.17, "growth_for_these_limits": "the best for each doping"}, "structure": {"cell": {"a": 3.811, "c": 31.137}, "sites": [["Zn", "2a", 0, 0, 0], ["Zn", "2a", 0, 0, 0.2002], ["Zn", "2b", "1/3", "2/3", 0.1001], ["Zn", "2b", "1/3", "2/3", 0.4001], ["Zn", "2b", "1/3", "2/3", 0.8001], ["S", "2a", 0, 0, 0.0749], ["S", "2a", 0, 0, 0.2751], ["S", "2b", "1/3", "2/3", 0.1752], ["S", "2b", "1/3", "2/3", 0.475], ["S", "2b", "1/3", "2/3", 0.8751]], "relaxed_in": "r²SCAN", "starting_structure": "a measured one from the Crystallography Open Database"}, "ground_state": {"method": "r²SCAN", "program": "our DFT code", "energy_above_hull_meV_per_atom": 0, "magnetic_order": "none"}, "notes_on_the_results": {"notes": ["The limits are from vacancies of Zn and S; interstitial Zn and S; the antisites S on Zn and Zn on S. Of the sites of Zn and S, only three each were calculated. Net charges are in brackets, with any spin. With its electrons paired, each is taken at its usual charges, or, if it has none, at growing charges of both signs, up to one that is too great for it, and beyond 4 only as far as its ions' full charges lead. Unpaired electrons are tried where one of those states has a level for them. A listed state needn't be the defect's stable one anywhere in the gap, and at a high charge may include carriers that the host traps beside it. The supercell has 180 atoms, and its images lie 11.4 Å apart. There, at one mean-value k-point, away from Γ, VASP relaxed 57 defect structures with PBEsol, and then, with r²SCAN, each defect's best at each charge that it held. A relaxation stops, often at its first step in the second functional, once it is predicted to gain under 4 meV more in the first or 8 meV in the second, and that gain is counted. One that runs out of steps may have up to 50 meV left. The size correction (after Kumagai and Oba) uses a static permittivity of 8.5 to 8.6 by axis.", "Aligned by the mean electrostatic potential, HSE06's valence-band top lies 0.46 eV below r²SCAN's, and its conduction-band bottom 0.20 eV above r²SCAN's, whose gap is 2.72 eV with the supercell's settings. The chemical potentials are bounded by the crystal's competing phases, calculated in our DFT code with r²SCAN at 0 K. Any lower form of its own formula is ignored.", "p-type limit: −0.34 eV, counted from the valence-band top into the gap, and so inside the band. Only with the Fermi level there would interstitial Zn (2+) cost nothing. In a gap this wide, the error in that edge leaves it open whether p-type doping is hindered. This is in the growth that favours p-type doping most, with chemical potentials, counted from the elements at 0 K, of −1.96 eV for Zn and 0.00 eV for S, in equilibrium with elemental S.", "In that growth, with the Fermi level at the valence-band top, the formation energies, in the order in which the donors would pin it, are 0.67 eV for interstitial Zn (2+), 0.72 eV for the S vacancy (2+), 1.18 eV for S on Zn (2+), 1.53 eV for S on Zn (+, spin 1/2), 3.27 eV for Zn on S (2+), 2.73 eV for the S vacancy (+, spin 1/2), 3.34 eV for interstitial Zn (+, spin 1/2) and 5.01 eV for Zn on S (+, spin 1/2). Interstitial Zn (2+) has 4 S at 2.33 Å.", "n-type limit: 0.17 eV, counted from the conduction-band bottom into the gap. With the Fermi level there, the Zn vacancy (2−) costs nothing. The mean of this limit and that from DD-RSH-CAM's edge is too near zero to tell whether n-type doping is hindered. This is in the growth that favours n-type doping most, with chemical potentials, counted from the elements at 0 K, of 0.00 eV for Zn and −1.96 eV for S, in equilibrium with elemental Zn.", "In that growth, with the Fermi level at the conduction-band bottom, the formation energies, in the order in which the acceptors would pin it, are −0.33 eV for the Zn vacancy (2−), 1.15 eV for the S vacancy (2−), 2.62 eV for Zn on S (2−), 1.55 eV for the S vacancy (−, spin 1/2), 1.84 eV for the Zn vacancy (−, spin 1/2), 3.82 eV for interstitial S (2−), 2.56 eV for Zn on S (−, spin 1/2) and 4.34 eV for interstitial S (−, spin 1/2). Where a defect costs more at a greater charge, by these energies it never takes that charge with the Fermi level in the gap. Around the Zn vacancy (2−), its 4 nearest S (at first 2.34 Å away) move about 0.1 Å inwards.", "HSE06 often falls short in a gap this wide. DD-RSH-CAM, a hybrid whose exact exchange follows the crystal's screening in r²SCAN, puts the band edges 4.1 eV apart, by our DFT code and without spin–orbit coupling. With its edges in place of HSE06's, the same defects would give a p-type limit of 0.11 eV and an n-type limit of 0.43 eV. In our tests on four oxides and nitrides, published n-type limits lay within about 0.2 eV of DD-RSH-CAM's, and three p-type ones between the two hybrids'.", "S on Zn (4+), S on Zn (3+), Zn on S (4+) and Zn on S (3+) are left out, since each doesn't hold that charge here, and takes electrons from the valence band or from distant atoms. Zn on S (4−) and Zn on S (3−) are left out, since each doesn't hold that charge here, and gives electrons to the conduction band or to distant atoms. Whether a defect holds a charge was tested only in PBEsol or r²SCAN, so a state that is left out might be held with the Fermi level between r²SCAN's band edge and HSE06's. Both limits lie beyond r²SCAN's own band edges, so such a state could pin the Fermi level sooner.", "Another form of this crystal is 1 meV per atom lower, so this one may be unstable to a distortion that this supercell can't hold."]}, "run_times": {"this_property": ["Our DFT code, r²SCAN single point (20 atoms, 36 k-points): 9 s on 4 vCPUs (AMD EPYC).", "Our DFT code, HSE06 single point (20 atoms, 36 k-points): 36 s on 16 vCPUs (AMD EPYC).", "Our DFT code, r²SCAN single point with band energies (20 atoms, 64 k-points, bands at 4 k-points): 15 s on 4 vCPUs (AMD EPYC).", "Our DFT code, r²SCAN DFPT Γ-point phonons, permittivity and Born charges with their ground state (20 atoms, 49 k-points, further k-points of its own for the field's response): 92 s on 16 vCPUs (AMD EPYC).", "pydefect, finite-size charge corrections, 73 runs: 2 to 5 s each on 4 vCPUs, summing to 3.9 min.", "Our DFT code, r²SCAN DFPT permittivity and Born charges with their ground state (20 atoms, 49 k-points, further k-points of its own for the field's response): 33 s on 16 vCPUs (AMD EPYC).", "Our DFT code, RPA@r²SCAN dielectric matrix at one q-point with its ground state (20 atoms, 4 k-points, 1,633 empty bands, 150 eV screening cutoff): 81 s on 16 vCPUs (Intel Xeon).", "Our DFT code, DD-RSH-CAM single point (20 atoms, 36 k-points): 80 s on 16 vCPUs (AMD EPYC).", "Its runs, timed or not, include those on the perfect crystal, and any on an element, but not those behind its hull of competing phases."]}}